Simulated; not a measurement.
{"formula": "Rb3KCaCl6", "space_group": "R-3c", "property": "band gap", "method": {"name": "HSE06, without phonons or spin–orbit coupling, but for the values that name the coupling", "program": "dft"}, "structure": {"cell": {"a": 12.491, "c": 15.159}, "sites": [["Rb", "18e", 0.3742, 0, 0.25], ["K", "6a", 0, 0, 0.25], ["Ca", "6b", 0, 0, 0], ["Cl", "36f", 0.0271, 0.1877, 0.3942]], "relaxed_in": "r²SCAN+rVV10", "starting_structure": "a guess, made by putting other elements into another crystal's structure, and relaxing or resizing it with learned potentials"}, "values": {"band_gap_eV": 6.57, "gap_type": "direct", "valence_top_at": "Γ", "conduction_bottom_at": "Γ", "least_direct_gap_eV": 6.57, "band_gap_with_spin_orbit_eV": 6.52}, "ground_state": {"method": "r²SCAN+rVV10", "program": "dft", "energy_above_hull_meV_per_atom": 0, "band_gap_eV": 5.78, "magnetic_order": "none"}, "notes_on_the_results": {"notes": ["The gap with spin–orbit coupling is HSE06's, less the 0.05 eV that the coupling takes from the gap in r²SCAN on this structure."], "on_the_method": {"known_error": "In our tests on 19 halides to which it gave over 6 eV, HSE06 was 2 eV narrower than the measured gap on average."}}, "run_times": {"this_property": ["HSE06 single point with band energies (22 atoms, 3×3×3 k-mesh, bands at 3 k-points): 40 s on 32 vCPUs (Intel Xeon).", "r²SCAN single point, 2 runs (22 atoms): 21 s (3×3×3 k-mesh) and 32 s (54 k-points) on 4 vCPUs (Intel Xeon).", "r²SCAN single point with band energies (22 atoms, 3×3×3 k-mesh, bands at 27 k-points): 11 s on 16 vCPUs (Intel Xeon).", "r²SCAN single point with band energies (22 atoms, 3×3×3 k-mesh, bands at 3 k-points): 27 s on 4 vCPUs (Intel Xeon).", "r²SCAN+SOC single point with band energies (22 atoms, 3×3×3 k-mesh, with a search for the band edges over many further k-points): 11 s on 16 vCPUs (AMD EPYC).", "Together these used 33 vCPU-minutes.", "Of these, the runs added for a study of the band edges with spin–orbit coupling (methods run: r²SCAN, r²SCAN+SOC) used 11 vCPU-minutes.", "A calculation may also rest on runs that weren't added for it."]}}